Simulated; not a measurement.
{"material": "amorphous SiO₂/largely crystalline HfO₂ with an oxide layer of 50% Ge and 50% Ti", "family": "dipole layers between amorphous silica and largely crystalline hafnia", "design": {"dopant": "Ge", "codopant": "Ti", "share": 50}, "added_cations_1e14_per_cm2": {"Ge": 3.63, "Ti": 3.63}, "method": "Learned potentials made this structure. NEP89 quenched the two films, and PET-MAD relaxed them, and then, with every mass set to 25 u, melted the middle of the stack at 5000 K, held it at 3200 K for 4.5 ps, cooled it to 1400 K in 9 ps and then to 100 K, and relaxed it. r²SCAN at 500 eV (PAW, Γ point, dipole correction) then relaxed it for up to 12 steps, towards 0.12 eV/Å. Atoms tagged 0 stayed where the potentials put them, and those tagged 2 moved as one body. The undoped stacks' and crystalline oxides' values were calculated beforehand in the DFT code, with the same PAW files. A threshold shift is the vacuum step of a blank, which is the same stack with a layer of HfO₂, less this stack's.", "check_against_measurements": "This method missed its check: for six elements, differences between mean shifts were 0.32 V off, where 0.25 was allowed and predicting no change gives 0.44. That supports a large change's direction, and not its size. The other quantities are unchecked. No measured shift was compared for Ge. Measured with Ti alone, in other stacks: about +0.25 V for 1 nm of its oxide (Maeng et al., Applied Physics Letters 96, 082905, 2010).", "limits": "There is no silicon channel, gate metal or fixed charge, and the layer was put at the interface by hand. The potentials have no explicit long-range electrostatics. PET-MAD's energies favour large dipoles more than r²SCAN's do, so it probably exaggerates differences between layers. The slab's free faces can set its gap. The melt's height is fixed by an assumed volume for each oxide, which the added thickness mostly repeats.", "note": "This is one small glass. Its step scatters from glass to glass by 0.6 to 1.2 V, depending on the layer, so only the mean of many is a prediction. A state's shares are as the DFT code divides it among the atoms, and another division would give other shares.", "zero_of_the_shifts": "The blank only adds HfO₂ to HfO₂, which should shift nothing, yet its vacuum step lies 0.26 ± 0.05 V from that of the stack with no layer, for an unknown cause. So the zero of these shifts is unsure by about that much, and those from the blank were mostly more negative than the measured ones. This layer's mean shift is negative from the blank and positive from the stack with no layer, so the calculation doesn't show which way it moves a threshold.", "threshold_shift_of_all_cells_V": {"mean": -0.12, "standard_error": 0.07, "cells": 124, "mean_from_the_stack_with_no_layer": 0.134}, "r2SCAN": {"vacuum_step_hafnia_less_silica_eV": -2.16, "slab_gap_eV": 2.955, "highest_filled_state_shares": {"O": 0.95, "Si": 0.0, "Hf": 0.03, "Ti": 0.01, "Ge": 0.01}, "lowest_empty_state_shares": {"O": 0.23, "Si": 0.0, "Hf": 0.03, "Ti": 0.73, "Ge": 0.01}, "threshold_shift_V": 0.737, "largest_force_left_eV_per_angstrom": 0.11, "dopants": {"Ge": {"effective_coordination_number": 3.98, "oxygen_bond_angstrom": 1.747, "share_of_its_oxygens_on_Si": 0.43, "share_of_its_oxygens_on_Hf": 0.29}, "Ti": {"effective_coordination_number": 4.77, "oxygen_bond_angstrom": 1.892, "share_of_its_oxygens_on_Si": 0.05, "share_of_its_oxygens_on_Hf": 0.84}}, "Si_O_Si_bridges": 42, "oxygens_on_one_Si": 12, "O_O_bonds": 0}, "structure_from_the_learned_potentials": {"cell_angstrom": [10.5, 10.5, 29.0], "elements": "O O Si O O O O O O Si Si O Si Si Si O O O Si O O O Si O O O Si Si O O Si O O O Si O Si O O Si O O O O O Si O Si O Si Si O O Si Si Si O O O O O Si O O O O Si Si O O O O Hf Hf O Hf O O Hf O Hf O O Hf Hf O Hf O Hf O O O O O O Hf O O O O O Hf O Hf O O Hf Hf O O Hf O O O O O O O O O Hf O O O O Hf O O Hf Hf Hf O O Hf O Hf Hf O O O O O Hf O O Ti O O O O O Ge O Ti O O O Ge Ge Ti Ti Ge O O O O O O", "tags": "100001000111110101000100000111101001000111011101100111001001000100101010111212121111222121222211111122111121212122212122121122121111222222221122111111111111111111111111", "positions_angstrom": [[5.201, 4.386, 10.112], [2.27, 1.735, 8.351], [4.449, 5.534, 6.154], [8.019, 7.15, 5.161], [8.524, 3.012, 6.385], [0.02, 5.098, 10.424], [5.318, 6.712, 5.413], [0.569, 9.319, 8.601], [6.514, 10.289, 7.651], [3.087, 0.815, 9.413], [1.372, 7.644, 12.191], [5.862, 8.762, 9.747], [10.381, 2.218, 12.466], [1.888, 0.207, 12.204], [6.81, 8.898, 8.469], [3.004, 0.546, 13.329], [5.598, 1.404, 5.788], [8.34, 9.032, 9.086], [6.651, 0.181, 6.053], [6.735, 7.722, 7.359], [9.37, 0.597, 7.805], [1.15, 5.596, 17.949], [8.494, 4.187, 7.498], [1.124, 5.967, 8.276], [9.398, 8.479, 6.852], [2.342, 7.92, 7.13], [1.857, 1.486, 6.763], [9.668, 3.771, 10.14], [4.641, 1.17, 9.705], [7.134, 8.429, 12.054], [7.595, 3.124, 12.088], [7.057, 4.287, 8.198], [4.174, 2.619, 11.71], [2.818, 5.676, 6.06], [5.484, 4.293, 8.543], [9.963, 0.092, 20.088], [4.62, 2.615, 6.286], [8.17, 0.663, 5.616], [8.886, 5.684, 7.082], [5.735, 8.889, 11.366], [1.039, 5.053, 15.149], [5.291, 6.519, 14.057], [1.88, 10.378, 6.531], [4.54, 7.871, 11.743], [10.386, 2.519, 10.859], [1.441, 5.59, 9.856], [4.791, 5.529, 7.749], [3.895, 4.093, 11.05], [5.286, 10.399, 11.834], [1.972, 9.331, 7.765], [1.638, 6.504, 6.81], [8.237, 4.001, 10.875], [0.393, 0.697, 12.643], [4.097, 7.997, 16.647], [9.27, 1.555, 6.481], [6.573, 7.714, 5.739], [1.766, 6.86, 10.808], [0.367, 1.914, 6.204], [4.869, 4.063, 5.554], [6.697, 1.97, 11.39], [4.868, 2.918, 7.888], [9.285, 6.987, 6.2], [3.149, 9.836, 8.757], [3.831, 5.078, 12.297], [9.59, 3.572, 8.526], [6.321, 9.27, 5.266], [5.191, 1.416, 11.209], [9.541, 9.507, 8.108], [2.283, 0.894, 10.799], [3.066, 2.214, 5.966], [2.59, 4.43, 10.09], [0.346, 6.641, 5.808], [4.787, 4.319, 19.789], [8.522, 3.983, 19.644], [8.74, 7.998, 19.5], [3.118, 0.689, 22.302], [6.872, 0.572, 20.204], [8.368, 9.78, 21.823], [4.725, 9.452, 19.752], [6.616, 7.375, 23.836], [0.011, 1.906, 17.719], [7.969, 6.192, 14.192], [10.246, 5.677, 20.109], [6.962, 7.137, 18.728], [10.117, 5.936, 22.313], [3.114, 4.562, 23.787], [8.371, 3.272, 23.409], [3.272, 3.492, 15.037], [4.869, 8.523, 23.407], [4.905, 0.478, 18.45], [1.369, 7.052, 22.021], [4.866, 1.807, 22.016], [4.868, 7.054, 22.018], [3.115, 9.813, 23.77], [7.578, 10.241, 17.951], [6.639, 1.613, 18.243], [1.7, 3.038, 18.026], [6.147, 1.811, 16.284], [3.193, 5.575, 20.104], [8.322, 5.479, 18.336], [10.116, 7.374, 23.836], [3.118, 5.936, 22.313], [1.48, 0.443, 18.164], [1.514, 4.361, 19.64], [6.616, 3.19, 19.659], [2.402, 7.134, 13.386], [6.617, 5.939, 22.31], [3.196, 1.688, 18.462], [10.121, 2.122, 23.83], [4.645, 3.281, 17.926], [8.368, 8.526, 23.408], [1.499, 9.777, 15.149], [8.373, 4.531, 21.83], [1.372, 1.806, 22.011], [1.363, 9.778, 21.823], [6.323, 5.782, 20.067], [6.62, 9.818, 23.779], [3.087, 8.436, 19.896], [4.873, 9.779, 21.824], [10.122, 4.564, 23.787], [1.508, 9.646, 19.811], [3.118, 2.119, 23.836], [6.486, 8.549, 20.035], [3.512, 1.384, 16.389], [4.863, 4.528, 21.83], [4.867, 3.272, 23.411], [5.962, 4.454, 15.691], [6.618, 4.565, 23.781], [8.493, 7.87, 13.341], [3.362, 10.383, 15.14], [9.97, 6.804, 18.328], [3.204, 3.056, 20.031], [8.366, 7.055, 22.019], [10.12, 0.687, 22.303], [6.618, 2.125, 23.832], [1.368, 8.522, 23.408], [6.618, 0.689, 22.304], [3.12, 7.372, 23.839], [10.117, 9.816, 23.778], [8.369, 1.806, 22.016], [0.495, 7.467, 16.307], [3.098, 0.468, 20.198], [1.37, 3.271, 23.409], [1.368, 4.527, 21.828], [2.944, 9.062, 17.152], [4.825, 3.038, 16.07], [9.949, 10.322, 16.848], [8.351, 7.709, 17.079], [8.833, 2.463, 12.938], [0.636, 8.406, 18.585], [10.327, 7.565, 12.659], [6.499, 5.259, 14.255], [1.782, 9.152, 11.889], [8.395, 9.411, 16.491], [5.23, 7.802, 17.814], [10.331, 3.086, 19.645], [4.617, 8.817, 15.344], [1.53, 3.375, 14.871], [4.025, 6.683, 12.893], [8.25, 9.791, 19.875], [1.047, 9.256, 16.775], [1.668, 6.124, 16.317], [8.28, 9.264, 14.704], [8.539, 2.449, 18.069], [6.636, 4.019, 13.023], [0.444, 2.384, 15.854], [3.355, 6.56, 16.35], [0.962, 3.169, 13.22]]}, "structure_after_r2SCAN": {"cell_angstrom": [10.5, 10.5, 29.0], "elements": "O O Si O O O O O O Si Si O Si Si Si O O O Si O O O Si O O O Si Si O O Si O O O Si O Si O O Si O O O O O Si O Si O Si Si O O Si Si Si O O O O O Si O O O O Si Si O O O O Hf Hf O Hf O O Hf O Hf O O Hf Hf O Hf O Hf O O O O O O Hf O O O O O Hf O Hf O O Hf Hf O O Hf O O O O O O O O O Hf O O O O Hf O O Hf Hf Hf O O Hf O Hf Hf O O O O O Hf O O Ti O O O O O Ge O Ti O O O Ge Ge Ti Ti Ge O O O O O O", "tags": "100001000111110101000100000111101001000111011101100111001001000100101010111212121111222121222211111122111121212122212122121122121111222222221122111111111111111111111111", "positions_angstrom": [[5.186, 4.384, 10.112], [2.27, 1.735, 8.351], [4.449, 5.534, 6.154], [8.019, 7.15, 5.161], [8.524, 3.012, 6.385], [-0.0, 5.1, 10.423], [5.318, 6.712, 5.413], [0.569, 9.319, 8.601], [6.514, 10.289, 7.651], [3.058, 0.806, 9.415], [1.27, 7.626, 12.184], [5.842, 8.758, 9.736], [10.286, 2.223, 12.453], [1.8, 0.196, 12.19], [6.81, 8.898, 8.469], [2.918, 0.507, 13.327], [5.598, 1.404, 5.788], [8.336, 9.033, 9.087], [6.651, 0.181, 6.053], [6.735, 7.722, 7.359], [9.37, 0.597, 7.805], [0.952, 5.611, 17.964], [8.494, 4.187, 7.498], [1.124, 5.967, 8.276], [9.398, 8.479, 6.852], [2.342, 7.92, 7.13], [1.857, 1.486, 6.763], [9.64, 3.784, 10.133], [4.604, 1.172, 9.696], [7.049, 8.382, 12.057], [7.529, 3.144, 12.042], [7.057, 4.287, 8.198], [4.132, 2.616, 11.696], [2.818, 5.676, 6.06], [5.484, 4.293, 8.543], [9.703, 0.052, 20.104], [4.62, 2.615, 6.286], [8.17, 0.663, 5.616], [8.886, 5.684, 7.082], [5.676, 8.885, 11.347], [0.777, 5.079, 15.192], [5.197, 6.553, 14.03], [1.88, 10.378, 6.531], [4.441, 7.903, 11.712], [10.339, 2.528, 10.856], [1.418, 5.594, 9.852], [4.791, 5.529, 7.749], [3.872, 4.096, 11.038], [5.27, 10.405, 11.821], [1.972, 9.331, 7.765], [1.638, 6.504, 6.81], [8.206, 4.028, 10.859], [0.321, 0.716, 12.638], [3.895, 8.002, 16.661], [9.27, 1.555, 6.481], [6.573, 7.714, 5.739], [1.716, 6.868, 10.805], [0.367, 1.914, 6.204], [4.869, 4.063, 5.554], [6.656, 1.99, 11.324], [4.868, 2.918, 7.888], [9.285, 6.987, 6.2], [3.149, 9.836, 8.757], [3.81, 5.084, 12.287], [9.59, 3.572, 8.526], [6.321, 9.27, 5.266], [5.157, 1.417, 11.189], [9.541, 9.507, 8.108], [2.234, 0.866, 10.792], [3.066, 2.214, 5.966], [2.569, 4.441, 10.088], [0.346, 6.641, 5.808], [4.533, 4.293, 19.791], [8.254, 3.953, 19.63], [8.501, 7.961, 19.509], [2.856, 0.627, 22.307], [6.603, 0.513, 20.215], [8.106, 9.719, 21.828], [4.49, 9.429, 19.747], [6.355, 7.314, 23.841], [-0.246, 1.9, 17.712], [7.836, 6.169, 14.186], [9.998, 5.645, 20.106], [6.737, 7.114, 18.749], [9.856, 5.875, 22.318], [2.852, 4.501, 23.792], [8.109, 3.21, 23.414], [3.013, 3.562, 15.108], [4.607, 8.462, 23.412], [4.656, 0.486, 18.467], [1.107, 6.991, 22.026], [4.604, 1.746, 22.021], [4.606, 6.993, 22.023], [2.854, 9.751, 23.775], [7.332, 10.21, 17.958], [6.404, 1.572, 18.227], [1.44, 3.028, 18.036], [5.882, 1.805, 16.304], [2.935, 5.539, 20.126], [8.089, 5.457, 18.334], [9.854, 7.313, 23.841], [2.856, 5.874, 22.318], [1.23, 0.432, 18.161], [1.258, 4.334, 19.645], [6.349, 3.141, 19.648], [2.309, 7.117, 13.374], [6.355, 5.877, 22.315], [2.944, 1.678, 18.447], [9.86, 2.06, 23.835], [4.36, 3.338, 17.902], [8.106, 8.465, 23.413], [1.298, 9.843, 15.161], [8.111, 4.469, 21.835], [1.11, 1.745, 22.016], [1.101, 9.716, 21.828], [6.092, 5.74, 20.07], [6.358, 9.757, 23.784], [2.85, 8.419, 19.903], [4.611, 9.718, 21.829], [9.861, 4.503, 23.792], [1.27, 9.62, 19.815], [2.856, 2.057, 23.841], [6.25, 8.51, 20.064], [3.279, 1.398, 16.383], [4.601, 4.467, 21.836], [4.605, 3.21, 23.416], [5.758, 4.429, 15.617], [6.356, 4.504, 23.786], [8.395, 7.831, 13.336], [3.18, 10.382, 15.157], [9.745, 6.788, 18.324], [2.965, 3.025, 20.032], [8.104, 6.994, 22.024], [9.858, 0.626, 22.308], [6.356, 2.063, 23.837], [1.106, 8.46, 23.412], [6.356, 0.628, 22.309], [2.858, 7.311, 23.844], [9.855, 9.755, 23.783], [8.107, 1.745, 22.021], [0.322, 7.494, 16.291], [2.844, 0.441, 20.194], [1.109, 3.209, 23.414], [1.106, 4.465, 21.833], [2.731, 9.062, 17.154], [4.582, 3.069, 16.072], [9.705, 10.314, 16.847], [8.144, 7.696, 17.088], [8.736, 2.453, 12.908], [0.384, 8.399, 18.584], [10.228, 7.521, 12.652], [6.359, 5.245, 14.207], [1.652, 9.144, 11.901], [8.164, 9.388, 16.482], [5.009, 7.822, 17.845], [10.066, 3.056, 19.638], [4.444, 8.815, 15.372], [1.282, 3.413, 14.904], [3.935, 6.706, 12.856], [7.996, 9.75, 19.886], [0.827, 9.277, 16.768], [1.473, 6.138, 16.333], [8.112, 9.222, 14.697], [8.285, 2.435, 18.054], [6.546, 4.025, 12.966], [0.198, 2.397, 15.858], [3.164, 6.561, 16.365], [0.815, 3.206, 13.234]]}, "run_times": ["melt and quench of 2 cells with the learned potential PET-MAD, 64 runs (168 atoms): 2,103 to 5,665 s each on 4 vCPUs (AMD EPYC, Intel Xeon).", "r²SCAN relaxation, 126 runs (168 atoms): 106 to 608 s each on 16 vCPUs (AMD EPYC, Intel Xeon).", "HSE06 single point, 4 runs (168 atoms): 455 to 755 s each on 16 vCPUs (AMD EPYC)."]}